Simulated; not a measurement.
{"series": "one dangling bond's passivants (at H121, a dangling bond on Si, backed by three Si (a centre of the Pb family)) in a stack of SiO₂ on strained Si₀.₇₅Ge₀.₂₅(110), by the passivant", "what_changes": "the passivant", "about": "These values are gathered from the members' own records, and the series may have further members that aren't given here. A pair of members is compared in the methods that have both. The methods disagree on it if two put it in opposite orders, each by more than any stated margin, and it's otherwise too close to tell if one is within that margin. Signs are counted likewise. A percentage is null where the mean size is within the margin. Agreement between methods doesn't show that they're right.", "quantities": [{"quantity": "the binding energy against the free atoms or radicals, in eV, with the Fermi level at mid-gap in Si₀.₇₅Ge₀.₂₅", "methods_and_checks": ["Plane-wave PAW DFT, with waves that fade out about a cutoff of 510 eV and end at 561, the one k-point (¼, ¼, ¼) and 0.01 eV of Gaussian smearing. The meta-GGA r²SCAN and the screened hybrid HSE06 each relaxed all the atoms, at a fixed lattice. The learned potential PET-MAD proposed the forms. Each defect is in its lowest held charge, and a group such as OH is whole unless a note says otherwise. A layer's band edges are calculated apart, in the same functional on a k-mesh, and lined up by the potential at its inner atoms. They are the bulk material's, and lack a thin layer's confinement, though a monolayer's are those of the lone sheet. A crystal's have r²SCAN's shift from spin–orbit coupling, which nothing else has, and a glass's lie in the tails of its bands. Against 10 measured activation energies of H₂'s reaction with dangling bonds and of the H's loss, with zero-point terms, HSE06 was 0.35 eV off on average (16% of their size). That missed our marks, but beat predicting no change between like cases. The others' mean misses were: HISS 0.36 eV (17%), r²SCAN 0.39 eV (18%). At the Si and Ge of a channel, its barriers counted from H₂ in the gas were on average 0.33 eV too low (21%), and its energies to free an H atom 0.48 eV too high (18%). Some of the measured barriers count from H₂ dissolved in the oxide, which could move that first error by 0.1 eV (6%) either way. Those are all in Si, SiGe, SiC or SiO₂, and no other material's, passivant's or step's energy was checked. r²SCAN's anharmonic X–H stretches were on average 2.6% from 12 measured ones, some of them on free surfaces. That failed our check, as it did no better between like cases than predicting no change. Against 10 measured levels of dangling bonds at Si and SiC under SiO₂, HSE06 was 0.58 eV off on average (28% of the gap). That failed our check, as it did no better between like cases than predicting no change. On Si its +1/0 levels were on average 0.31 eV too low (28%), and its 0/−1 levels 0.13 eV too high (12%). On SiC those of a C adatom over a second-layer C, which may not be the measured centre, were 2.01 eV too high (62%). Against 46 measured levels of main-group defects in bulk crystals, placed in the middle of such stacks' channels, HSE06 gave a value for 43, and was 0.13 eV off on average (7% of the gap). That missed our marks, but beat predicting no change between like cases. Against 24 measured levels of transition metals placed likewise, HSE06 was 0.18 eV off on average (13% of the gap). That passed our check. Against 9 measured levels in insulators, which are less surely assigned, HSE06 gave a value for 7, and was 0.54 eV off on average (8% of the insulator's calculated gap), mostly too low. That missed our marks, but beat predicting no change between like cases. Against 36 measured valence offsets at insulators, HSE06 was 0.73 eV off on average (36% of their size), mostly too low. That missed our marks, but beat predicting no change between like cases. HSE06's isotropic hyperfine couplings were a median of 22% from 9 measured ones. That missed our marks, but beat predicting no change between like cases."], "members": [{"member": "Cl", "note": "The stack was built round an H atom at this site, so a larger passivant may have less room than one that was there as the insulator grew.", "HSE06": 3.72, "HISS": 3.78, "r²SCAN": 3.88}, {"member": "F", "note": "The stack was built round an H atom at this site, so a larger passivant may have less room than one that was there as the insulator grew.", "HSE06": 5.61, "HISS": 5.72, "r²SCAN": 5.75}, {"member": "H", "HSE06": 3.43, "HISS": 3.49, "r²SCAN": 3.44}, {"member": "OH", "note": "The stack was built round an H atom at this site, so a larger passivant may have less room than one that was there as the insulator grew.", "HSE06": 4.57, "HISS": 4.64, "r²SCAN": 4.66}], "agreement": {"margin": 0.05, "all methods": {"on_each_member's_sign": {"agree": 4, "disagree": 0}, "on_each_pair's_order": {"agree": 6, "disagree": 0}}, "HISS against HSE06": {"on_each_member's_sign": {"agree": 4, "disagree": 0}, "on_each_pair's_order": {"agree": 6, "disagree": 0}, "mean_difference": 0.075, "mean_absolute_difference_as_percent_of_the_mean_size": 1.7, "mean_absolute_difference_in_changes_between_members_as_percent_of_their_mean_size": 2.2}, "r²SCAN against HSE06": {"on_each_member's_sign": {"agree": 4, "disagree": 0}, "on_each_pair's_order": {"agree": 6, "disagree": 0}, "mean_difference": 0.1, "mean_absolute_difference_as_percent_of_the_mean_size": 2.3, "mean_absolute_difference_in_changes_between_members_as_percent_of_their_mean_size": 6.8}}}, {"quantity": "the energy that passivation takes up, in eV, with atoms exchanged with their elements and the Fermi level at mid-gap in Si₀.₇₅Ge₀.₂₅", "methods_and_checks": ["Plane-wave PAW DFT, with waves that fade out about a cutoff of 510 eV and end at 561, the one k-point (¼, ¼, ¼) and 0.01 eV of Gaussian smearing. The meta-GGA r²SCAN and the screened hybrid HSE06 each relaxed all the atoms, at a fixed lattice. The learned potential PET-MAD proposed the forms. Each defect is in its lowest held charge, and a group such as OH is whole unless a note says otherwise. A layer's band edges are calculated apart, in the same functional on a k-mesh, and lined up by the potential at its inner atoms. They are the bulk material's, and lack a thin layer's confinement, though a monolayer's are those of the lone sheet. A crystal's have r²SCAN's shift from spin–orbit coupling, which nothing else has, and a glass's lie in the tails of its bands. Against 10 measured activation energies of H₂'s reaction with dangling bonds and of the H's loss, with zero-point terms, HSE06 was 0.35 eV off on average (16% of their size). That missed our marks, but beat predicting no change between like cases. The others' mean misses were: HISS 0.36 eV (17%), r²SCAN 0.39 eV (18%). At the Si and Ge of a channel, its barriers counted from H₂ in the gas were on average 0.33 eV too low (21%), and its energies to free an H atom 0.48 eV too high (18%). Some of the measured barriers count from H₂ dissolved in the oxide, which could move that first error by 0.1 eV (6%) either way. Those are all in Si, SiGe, SiC or SiO₂, and no other material's, passivant's or step's energy was checked. r²SCAN's anharmonic X–H stretches were on average 2.6% from 12 measured ones, some of them on free surfaces. That failed our check, as it did no better between like cases than predicting no change. Against 10 measured levels of dangling bonds at Si and SiC under SiO₂, HSE06 was 0.58 eV off on average (28% of the gap). That failed our check, as it did no better between like cases than predicting no change. On Si its +1/0 levels were on average 0.31 eV too low (28%), and its 0/−1 levels 0.13 eV too high (12%). On SiC those of a C adatom over a second-layer C, which may not be the measured centre, were 2.01 eV too high (62%). Against 46 measured levels of main-group defects in bulk crystals, placed in the middle of such stacks' channels, HSE06 gave a value for 43, and was 0.13 eV off on average (7% of the gap). That missed our marks, but beat predicting no change between like cases. Against 24 measured levels of transition metals placed likewise, HSE06 was 0.18 eV off on average (13% of the gap). That passed our check. Against 9 measured levels in insulators, which are less surely assigned, HSE06 gave a value for 7, and was 0.54 eV off on average (8% of the insulator's calculated gap), mostly too low. That missed our marks, but beat predicting no change between like cases. Against 36 measured valence offsets at insulators, HSE06 was 0.73 eV off on average (36% of their size), mostly too low. That missed our marks, but beat predicting no change between like cases. HSE06's isotropic hyperfine couplings were a median of 22% from 9 measured ones. That missed our marks, but beat predicting no change between like cases."], "members": [{"member": "Cl", "note": "The stack was built round an H atom at this site, so a larger passivant may have less room than one that was there as the insulator grew.", "HSE06": -2.42, "HISS": -2.57, "r²SCAN": -2.58}, {"member": "F", "note": "The stack was built round an H atom at this site, so a larger passivant may have less room than one that was there as the insulator grew.", "HSE06": -4.84, "HISS": -5.07, "r²SCAN": -4.9}, {"member": "H", "HSE06": -1.17, "HISS": -1.23, "r²SCAN": -1.11}, {"member": "N in place of the Si", "HSE06": -1.25, "HISS": -1.23, "r²SCAN": -1.32}, {"member": "OH", "note": "The stack was built round an H atom at this site, so a larger passivant may have less room than one that was there as the insulator grew.", "HSE06": -4.18, "HISS": -4.42, "r²SCAN": -4.21}, {"member": "P in place of the Si", "HSE06": -1.56, "HISS": -1.59, "r²SCAN": -1.5}], "agreement": {"margin": 0.05, "all methods": {"on_each_member's_sign": {"agree": 6, "disagree": 0}, "on_each_pair's_order": {"agree": 14, "disagree": 0, "too_close_to_tell": 1}}, "HISS against HSE06": {"on_each_member's_sign": {"agree": 6, "disagree": 0}, "on_each_pair's_order": {"agree": 14, "disagree": 0, "too_close_to_tell": 1}, "mean_difference": -0.115, "mean_absolute_difference_as_percent_of_the_mean_size": 4.7, "mean_absolute_difference_in_changes_between_members_as_percent_of_their_mean_size": 7.1}, "r²SCAN against HSE06": {"on_each_member's_sign": {"agree": 6, "disagree": 0}, "on_each_pair's_order": {"agree": 15, "disagree": 0}, "mean_difference": -0.0333, "mean_absolute_difference_as_percent_of_the_mean_size": 2.9, "mean_absolute_difference_in_changes_between_members_as_percent_of_their_mean_size": 5.4}}}]}